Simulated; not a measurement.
{"formula": "NaCaB5O6(OH)6·5H2O", "space_group": "P-1", "property": "relaxed structure and ground state", "method": {"name": "r²SCAN+D3", "program": "dft", "in_general": "The crystal is relaxed with density functional theory in a plane-wave PAW code, using r²SCAN+D3, with spin. That is r²SCAN, a meta-GGA functional, with the D3(BJ) correction for dispersion forces. DFT starts from a learned potential's guess (PET-MAD or PET-OMat) where that lies near the starting structure, and from the starting structure too where the guess goes far. A few collinear magnetic orders are tried wherever a moment survives, and the relaxation keeps the starting symmetry unless such an order lowers it. All this is at 0 K, for perfectly ordered crystals, without zero-point energy, spin–orbit coupling or a Hubbard U. D3 adds an attraction between pairs of atoms, whose strength goes by their elements and their numbers of neighbours. It is used with Becke–Johnson damping and without its three-body term. D4 has one, but its pair terms differ too, since they depend on charges and have other fitted numbers. In the binding between layers, chains or molecules, that difference outweighed the triples in about half of 38 crystals that we compared. For some elements the pairs' strength can change abruptly with the number of neighbours, which put steps of up to 75 meV per atom in the energies of their measured crystals as we scaled the cells. Such steps turned up with Cr, Mn, Fe, Co, Ni, Ge, Mo, Tc, Ru, Pd, In, Sn, W, Re, Tl and Pb, though seldom with some of them."}, "structure": {"cell": {"a": 6.572, "b": 8.679, "c": 12.678, "alpha": 105.41, "beta": 90.37, "gamma": 108.56}, "sites": [["Na", "2i", 0.2469, 0.4754, 0.0007], ["Ca", "2i", 0.3018, 0.1427, 0.5268], ["H", "2i", 0.0296, 0.7865, 0.5534], ["H", "2i", 0.0929, 0.5838, 0.8426], ["H", "2i", 0.0659, 0.0833, 0.7096], ["H", "2i", 0.0963, 0.0994, 0.919], ["H", "2i", 0.1253, 0.1454, 0.1088], ["H", "2i", 0.1159, 0.4002, 0.325], ["H", "2i", 0.1301, 0.8224, 0.8169], ["H", "2i", 0.1844, 0.4347, 0.632], ["H", "2i", 0.2964, 0.0748, 0.7308], ["H", "2i", 0.3353, 0.1875, 0.9724], ["H", "2i", 0.2894, 0.5776, 0.4814], ["H", "2i", 0.3238, 0.8033, 0.0905], ["H", "2i", 0.329, 0.7984, 0.9637], ["H", "2i", 0.4307, 0.5357, 0.6443], ["H", "2i", 0.394, 0.3608, 0.8023], ["H", "2i", 0.4926, 0.4451, 0.1797], ["B", "2i", 0.1018, 0.6485, 0.227], ["B", "2i", 0.22, 0.763, 0.4275], ["B", "2i", 0.2118, 0.1893, 0.2753], ["B", "2i", 0.3331, 0.9481, 0.2991], ["B", "2i", 0.4263, 0.824, 0.7704], ["O", "2i", 0.0035, 0.484, 0.8639], ["O", "2i", 0.0616, 0.1113, 0.1723], ["O", "2i", 0.0735, 0.8405, 0.4947], ["O", "2i", 0.0924, 0.6245, 0.3295], ["O", "2i", 0.1481, 0.317, 0.3537], ["O", "2i", 0.187, 0.1892, 0.9812], ["O", "2i", 0.2099, 0.7985, 0.2084], ["O", "2i", 0.2101, 0.0635, 0.3314], ["O", "2i", 0.2198, 0.1474, 0.713], ["O", "2i", 0.2394, 0.762, 0.8168], ["O", "2i", 0.3203, 0.432, 0.6024], ["O", "2i", 0.3372, 0.6988, 0.4936], ["O", "2i", 0.3813, 0.8965, 0.3937], ["O", "2i", 0.3936, 0.773, 0.0231], ["O", "2i", 0.4323, 0.2642, 0.2417], ["O", "2i", 0.4641, 0.9701, 0.7426], ["O", "2i", 0.4842, 0.4646, 0.8558]], "relaxed_in": "r²SCAN+D3", "starting_structure": "a measured one from the Crystallography Open Database", "before_relaxation": {"space_group": "P-1", "cell": {"a": 6.678, "b": 8.816, "c": 12.87, "alpha": 104.98, "beta": 90.36, "gamma": 109.05}, "sites": [["Na", "2i", 0.2438, 0.4774, 0.0015], ["Ca", "2i", 0.3042, 0.1422, 0.5256], ["H", "2i", 0.025, 0.807, 0.545], ["H", "2i", 0.078, 0.555, 0.842], ["H", "2i", 0.088, 0.092, 0.718], ["H", "2i", 0.113, 0.12, 0.931], ["H", "2i", 0.122, 0.134, 0.127], ["H", "2i", 0.128, 0.379, 0.331], ["H", "2i", 0.147, 0.811, 0.813], ["H", "2i", 0.229, 0.439, 0.627], ["H", "2i", 0.285, 0.086, 0.73], ["H", "2i", 0.294, 0.192, 0.973], ["H", "2i", 0.302, 0.603, 0.478], ["H", "2i", 0.336, 0.798, 0.078], ["H", "2i", 0.338, 0.809, 0.979], ["H", "2i", 0.418, 0.513, 0.634], ["H", "2i", 0.421, 0.392, 0.816], ["H", "2i", 0.487, 0.445, 0.165], ["B", "2i", 0.1005, 0.6536, 0.23], ["B", "2i", 0.2166, 0.7656, 0.4263], ["B", "2i", 0.2179, 0.1891, 0.276], ["B", "2i", 0.3315, 0.9494, 0.2998], ["B", "2i", 0.4276, 0.8263, 0.7697], ["O", "2i", 0.0025, 0.4776, 0.8597], ["O", "2i", 0.0631, 0.1132, 0.1772], ["O", "2i", 0.0735, 0.842, 0.4932], ["O", "2i", 0.0888, 0.6299, 0.3308], ["O", "2i", 0.1639, 0.3183, 0.3531], ["O", "2i", 0.185, 0.1925, 0.9794], ["O", "2i", 0.2071, 0.8015, 0.211], ["O", "2i", 0.216, 0.065, 0.3323], ["O", "2i", 0.224, 0.1462, 0.7106], ["O", "2i", 0.2405, 0.7617, 0.813], ["O", "2i", 0.3302, 0.4293, 0.6021], ["O", "2i", 0.3317, 0.7008, 0.4915], ["O", "2i", 0.3792, 0.8976, 0.3934], ["O", "2i", 0.3893, 0.7748, 0.0235], ["O", "2i", 0.4333, 0.2591, 0.2398], ["O", "2i", 0.4664, 0.9711, 0.7424], ["O", "2i", 0.487, 0.4707, 0.8586]]}}, "values": {"volume_Å3_per_atom": 8.22, "density_g_per_cm3": 2.05, "formation_energy_eV_per_atom": -1.751, "band_gap_eV": 5.92, "least_direct_gap_eV": 5.97, "magnetic_order": "none"}, "measured": ["Measured at an unlisted temperature: a = 6.678 Å, b = 8.816 Å, c = 12.870 Å, α = 104.98°, β = 90.36° and γ = 109.05° (Ghose et al., American Mineralogist 63, 160, 1978; COD 9000600). The relaxed volume is 4.5% smaller. In the measured cell, the relaxed fractional coordinates put every atom but H within 0.11 Å of its measured place, and every H within 0.30 Å. A measured place of H is often rough, above all where it was found with X-rays, which hardly see H and put it too near the atom that it is bonded to."], "notes_on_the_results": {"notes": ["Relaxed NaCaB₅O₆(OH)₆·5H₂O: space group P-1, 80 atoms in the primitive cell, 8.22 Å³ per atom, 2.05 g/cm³", "Neighbours: Na has 6 O at 2.33 to 2.42 Å [NaO₆ octahedron, angles 82 to 106°]. Ca has 8 O at 2.39 to 2.55 Å [1 more O at 3.29 Å]. H1, H3, H4, H5, H6, H8, H13, H14, H15 and H16 have 1 O at 0.97 to 0.98 Å, and face 1 O at 1.78 to 1.99 Å (O–H···O 154 to 176°). H2, H7, H9, H10 and H12 have 1 O at 0.99 to 1.02 Å, and face 1 O at 1.53 to 1.70 Å (O–H···O 162 to 175°). H11 has 1 O at 0.97 Å, and faces 1 O at 2.28 Å (O–H···O 128°). B1 and B5 have 3 O at 1.35 to 1.38 Å. B2, B3 and B4 have 4 O at 1.45 to 1.50 Å. O1 has 1 H at 0.99 Å, 1 B at 1.38 Å and 2 Na at 2.38 and 2.42 Å. O2, O5 and O10 have 1 H at 0.97 to 1.02 Å and 1 B at 1.38 to 1.49 Å. O3 has 1 H at 0.98 Å, 1 B at 1.49 Å and 2 Ca at 2.49 and 2.53 Å. O4, O7, O15 and O16 have 2 B at 1.35 to 1.50 Å (120 to 123° apart). O6 and O14 have 2 H at 0.97 to 0.99 Å (106 to 110° apart) and 1 Na at 2.33 to 2.39 Å. O8 has 2 B at 1.45 and 1.46 Å (123° apart) and 1 Ca at 2.40 Å. O9 and O11 have 2 H at 0.97 to 0.99 Å (105 to 106° apart) and 1 Ca at 2.40 to 2.42 Å. O12 has 1 H at 0.97 Å, 1 B at 1.46 Å and 1 Ca at 2.39 Å. O13 has 2 B at 1.45 and 1.46 Å (121° apart) and 2 Ca at 2.47 and 2.55 Å. O17 has 2 H at 0.98 Å (106° apart) and 2 Na at 2.36 and 2.42 Å (Na–O–Na 85°). The shortest Na–Na distance is 3.22 Å and Ca–Ca 3.89 Å.", "The strongest bonds, judged by their lengths, form layers, and the shortest contact between those is H–O at 1.66 Å. Between atoms other than H it is O–O at 2.64 Å.", "DFT ends in this structure both from the starting structure and from a learned potential's guess.", "Formation energy: −1.751 eV per atom, from bcc Na (space group Im-3m), fcc Ca (space group Fm-3m), H₂ molecules, α-rhombohedral B (space group R-3m) and O₂ molecules.", "Magnetism: no moments survive from a start with parallel spins.", "Band gap (r²SCAN+D3): 5.92 eV, indirect, from the zone-boundary point k = (0, 0.5, −0.5) to Γ. The least direct gap is 5.97 eV, at Γ. Here k is in the reciprocal axes of the conventional cell."]}, "run_times": {"this_calculation": ["The learned potential PET-MAD, first guess at the structure, which DFT may not use (80 atoms): 41 s on 4 vCPUs (AMD EPYC).", "r²SCAN+D3 single point, 2 runs (80 atoms, 18 k-points, spin-polarised): 17 to 25 s each on 16 vCPUs.", "r²SCAN+D3 relaxation, 3 runs (80 atoms): from 26 s (12 k-points, 9 steps) to 45 s (18 k-points, 10 steps) on 16 vCPUs (AMD EPYC), summing to 98 s.", "r²SCAN+D3 single point with band energies, 2 runs (80 atoms, 18 k-points): 22 s (bands at 37 k-points) and 51 s (bands at 93 k-points) on 16 vCPUs.", "s-dftd3, D3 dispersion energies at several volumes (80 atoms): 1 s on 4 vCPUs (Intel Xeon).", "Together these used 60 vCPU-minutes."]}}